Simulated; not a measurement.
{"film": "Ru", "face": "Ru(0001)", "precursor": "Ru(acac)2(CO)2", "co_reactants": ["HCOOH"], "abbreviations": {"Hacac": "acetylacetone (enol), C5H8O2", "acac": "acetylacetonate, C5H7O2"}, "about": "A calculated cycle of thermal atomic layer deposition (ALD), in growth on one face of the film itself, so it says nothing of nucleation on another material. Its values are calculated, and use a measurement only where they say so. The precursor and the process may never have been tried, and volatility wasn't calculated. * marks an adsorbed species, (g) a gas and (s) a solid. Formulas show which atoms are joined, and no multiple bonds.", "caveat": "In rev-vdW-DF2's tests of this slab with Cl, CO and an adatom, a finer k-mesh than the energies' moved an energy of adsorption by up to 0.01 eV (0.5%), a wider cell (where the site was the same) by 0.01 eV (0.6%), and more held layers by 0.07 eV (3.3%), where the percentages are of those energies' mean size.", "series": ["Thermal ALD on Ru(0001) with HCOOH, in which the metal's precursor changes", "Thermal ALD on Ru(0001) from Ru(acac)2(CO)2, in which the co-reactant changes", "Thermal ALD from Ru(acac)2(CO)2 and HCOOH, in which the film or its face changes"], "conditions": "Ru(acac)2(CO)2 at 10 Pa for 2 s, then HCOOH at 100 Pa for 10 s, each followed by 5 s in vacuum.", "method": {"slab": "The slab was cut from the crystal at rev-vdW-DF2's lattice (a = 2.711, c = 4.276 Å), and is 6.4 Å thick, with its lowest 50% of atoms held.", "dft": "Plane-wave PAW DFT in our DFT code. Each adsorbed fragment and each step was calculated alone on a slab about 11 to 14 Å wide. Learned potentials proposed poses and paths, and rev-vdW-DF2 gave the structures and the adsorbates' harmonic vibrations. r²SCAN+rVV10, optB88-vdW and RPBE are single points on those. optB88-vdW is close kin to rev-vdW-DF2, so their agreement shows little. RPBE has no dispersion, and can leave a molecule unbound on those structures, which acts as a false barrier to its landing, so its kinetics means little for bulky precursors.", "network": "The steps were listed by rule: the loss of each ligand, the scissions of small fragments, chosen transfers of H and of ligands, and the ways to volatile products. A step outside that list may be faster. A metal complex or silane that any of our cycles doses is taken only in the pose in which it lands, even where a step makes it on the face. Some have a form that is lower by 0.2 to about 2 eV, so such a step can be far too slow. A larger ligand breaks down only by the one or two routes that a rough search with the learned potential PET-MAD found easiest, and takes H in one order. That choice matters: for one Ru precursor, adding other cycles' carbon fragments cut the growth 7 to 600 times, and the precursor's own deposition thousands of times.", "rates": "Harmonic transition-state theory, on the adsorbates' own modes less a saddle's lowest, with those under 50 cm⁻¹ raised to that, and ideal gases with their full entropy. There's no tunnelling, and equivalent paths count once. Diffusion and a molecule's landing in its adsorbed state are assumed to have no barrier. An atom joins or leaves a solid, with no barrier, as a bare adatom. On a flat face a lone one usually lies well above the solid, so the last ligand may leave more easily at a real step or island. A metal atom can also do so with one of the face's O, as at a kink, and in a further run with one halogen. Either can give etching, which may or may not be real. Where DFT's layers of a compound film's own elements, or of Al or Zn, gather into islands, atoms also pass straight between those and the solids, which can speed etching as well as growth, though a step's values are a lone adatom's. Other atoms first have to leave theirs.", "simulation": "Our own mean-field rate equations, with 15 sites a nm² and nothing fitted to measurements, ran from the clean face for up to 100 cycles. Residues can go on building up for thousands, so even a growth that isn't marked as still changing may later fall, or stop. By-products never return, one with a metal, Si or B but no C or H leaves no faster than its vapour pressure in that functional allows (where it isn't also a reactant, and the calculated solids and 100 Pa of O2 can make it up; RPBE's is often many powers of ten above the others', and can give false etching), and the face keeps its structure. In a cycle, residues stay on top and block the face, and a solid that their chemical potentials favour is only noted. The precursor was also run by itself, on the steps that all its cycles on this face share, and once more with its metal's carbides, nitrides, oxides and phosphides free to grow and one atomic layer of the film within reach. Any carbon of its own can also become graphite, with no barrier, in a third such run, and in no other. In those three its own O, and its N except on a nitride, are crowded as its other fragments are. No other solid has a surface of its own, so the model can miss the growth of an oxide that ends a real window. The cycles ended sooner only where they repeated exactly, or were very slow to integrate. Any others are marked as still changing if their deposit varied by over 5% plus 0.005 atoms a nm² in the last 30, unless they swing. A swing's mean can depend on the time steps. Bare foreign adatoms that are under 1e-20 a site name no solid, unless the face also holds islands of them, or bare carbon chains.", "crowding": "A fragment's binding weakens as in DFT's layers of it, or of one with the same two or more atoms other than H, and steeply beyond the densest, which a small cell can make too sharp for a large ligand. Any other, and NH3, is raised by the layer's spreading pressure times its van der Waals footprint, and if it's volatile by at most its binding. Any attraction in DFT's layers is left out, unless single atoms gather into islands. A gas with a calculated vapour pressure counts as volatile above 1e-4 Pa, a sharp switch that can itself start or stop the growth. Only this cycle's own layers lend their curves, so another cycle on this face may crowd the same fragment differently. A molecule that may lie on top of the layer takes almost no room, so one that evaporates slowly can pile up past a layer. A metal complex's saddle is raised as its reactants are, and any other by the mean of its two sides. There are no hydrogen bonds between unlike species, so NH3 and H2O are hindered too much. In 5678 of our rev-vdW-DF2 calculations of a fragment or a saddle in a layer of another, made after this rule was chosen, the mean rise was 0.52 eV, and 0.80 eV by this rule, whose mean error was 0.50 eV (77% of the rises' mean size). 40% of those layers were of O, CO, Cl or F, and 75% on pure metals. A full layer can jam, since a step's products need their whole size in it, which can give a false lack of growth. Growth can be very sensitive to those sizes: making one residue 7% smaller cut one cycle's a hundredfold, and giving fragments that differ only in H their own sizes, in place of one, moved some onsets by over 200 K, in several functionals alike. The model also assumes that H crowds only H, that bare metal atoms crowd only each other, that a co-reactant's own O, N, halogen, Si, B, Al or Zn species crowd only each other (but for O beside a halide or oxide precursor), and that all the rest crowd each other. In DFT's layers those groups do crowd each other. The assumption stands in for a real layer's defects and for reactions on top of it, so the groups' amounts can add up to more than a real face holds. One further run has a single group. Where a layer was calculated in two cells, and its lone fragment binds more strongly in the wider one than in the narrower, that gain is left out, as is any smaller repulsion."}, "checks_against_measurements": ["This model missed our pass mark against published processes (70% of each outcome right, and temperatures within 50 K, better than guessing their median and 75% in order). So did an earlier version, whose cases guided its changes. It ran at its own doses, on flat faces, and is fitted to no case, but wasn't built blind to any. Growth counted, self-limited or not, at any temperature that the paper tried, unless one foreign solid stayed favoured. The figures are rev-vdW-DF2's. Its new cases are too few for a pass. Of 6 processes that grew the metal, it grew it in 3, but all of those are just old cases with one more dose. In 6 that grew an oxide or a nitride, it grew no metal, but nothing else either. For 7 precursors, its temperatures of decomposition were a mean 219 K from the published ones (42% of the absolute temperature; +162 K with its sign), or 120 K (23%; +40 K) if their carbon can become graphite, against 85 K for guessing their median. Many of the published ones are only upper bounds, and one is disputed. On the old cases, which are no test of the changes, it grew the metal in 19 of the 24 that did (RPBE in 4, and rev-vdW-DF2 in 2 if every adsorbate crowds every other), and wrongly in 3 of the 11 that didn't. It was off by 78 K (16%; +58 K) in 18 lowest reported temperatures of growth, against 47 K for guessing, and by 267 K (50%; +255 K) in 8 of decomposition, or 126 K (24%; +37 K) with graphite, against 86 K. Temperatures outside 50 to 650 °C count as those ends, and without graphite 9 of the 15 precursors didn't decompose below 650 °C. Most of the processes that grew the metal burn the ligands of Ru, Rh or Ir, and none confirms the model's growth from a chloride, or of a silicide or an aluminide.", "Against the tabulated enthalpies of 26 whole reactions of 12 precursors (halides, carbonyls and RuO₄), for each molecule of precursor, the mean absolute error was 1.57 eV (47% of the mean size) in rev-vdW-DF2, 1.59 (47%) in r²SCAN+rVV10, 1.94 (57%) in optB88-vdW and 1.76 (52%) in RPBE. Every one was too far uphill in every method, so the methods' spread doesn't show this error. VASP repeated three of them in all but RPBE, and was a further 0.05 to 0.36 eV uphill (2% to 13% of the error). In rev-vdW-DF2, 93 differences between them of over 0.3 eV (5.1 on average) were 15% off, and 95% had the right sign. So rev-vdW-DF2 missed our pass mark (0.5 eV and 15%). For 3 that burn two precursors' ligands, the mean absolute error was 5.53 eV (8.9% of the mean size) in rev-vdW-DF2, 4.46 (7.1%) in r²SCAN+rVV10, 5.67 (9.1%) in optB88-vdW and 4.88 (7.8%) in RPBE. So rev-vdW-DF2 missed our pass mark (the same).", "Against 15 barriers of small molecules on Ru, Rh, Ir and NiAl, derived from measurements (three are those of functionals that match molecular beams, one of them RPBE), the mean absolute error was 0.41 eV (46% of the mean size) in rev-vdW-DF2, 0.50 (55%) in r²SCAN+rVV10, 0.35 (39%) in optB88-vdW and 0.16 (18%) in RPBE. On average rev-vdW-DF2 put the 7 from the gas 0.56 eV (77%) too low, the 5 splittings on the surface 0.29 eV (31%) too low and the 3 recombinations 0.28 eV (22%) too high. In rev-vdW-DF2, 29 differences between them of over 0.2 eV (0.87 on average) were 58% off, and 86% had the right sign. So rev-vdW-DF2 missed our pass mark (0.2 eV and 25%, with differences under 50% off and 85% right in sign). RPBE met it. Trends between faces are barely tested. No measured case had a halogen, a precursor or a large ligand, or was on Mo or a silicide.", "Against 9 binding energies of H, O and small molecules on Ru, Rh and Ir, derived from measurements, the mean absolute error was 0.33 eV (29% of the mean size) in rev-vdW-DF2, 0.49 (43%) in r²SCAN+rVV10, 0.33 (29%) in optB88-vdW and 0.29 (25%) in RPBE. In rev-vdW-DF2, all of them were too strong. RPBE's error is mostly that of NH₃ and two alkanes, which it binds too weakly or not at all. In rev-vdW-DF2, 7 differences between them of over 0.2 eV (0.61 on average) were 25% off, and 100% had the right sign. So rev-vdW-DF2 missed our pass mark (0.2 eV and 25%, with differences under 50% off and 85% right in sign). Trends between faces are barely tested. No measured case had a halogen, a precursor or a large ligand, or was on Mo or a compound."], "this_network": {"fragments": 61, "steps": {"with a saddle": 95, "with no saddle on their lowest proposed path": 3, "with an estimated top": 1}, "layers": 12}, "how_steps_are_given": "Each functional's list is the reaction energy and the barrier (electronic, in eV), and log10 of the rate constant per second at 200, 300 and 400 °C. All are for the bare face, and count from reactants that lie apart, so crowding changes them. A rate is the constant times each reactant's coverage, and a landing's is for one site at its dose's pressure. The bonds and the prefactor are rev-vdW-DF2's, and the prefactor goes with the electronic barrier at 300 °C. The lists of fastest steps rank only scissions, chosen transfers and desorption, and not additions or most other reverse steps, which may be faster.", "cycle": {"simulation": "rev-vdW-DF2's at 400 °C", "outcome": "self-limited growth", "its last cycle's balance for each Ru atom, to two figures, without traces but with side reactions, which an endless supply of gas can make huge": "Ru(acac)2(CO)2(g) + 2.5e+06 HCOOH(g) → Ru(s) + 2.4e+06 CO2(g) + 110000 CO(g) + 2.4e+06 H2(g) + 110000 H2O(g)", "route": "One closed route along that cycle's net flows, for one unit of Ru. Others run beside it, so its net reaction needn't be the balance.", "net": {"reaction": "Ru(acac)2(CO)2(g) + 6 HCOOH(g) → Ru(s) + 18 CO(g) + 13 H2(g)", "electronic energy, and free energy at 200, 300 and 400 °C with each gas at 1 bar, in eV": {"rev-vdW-DF2": [23.31, 3.57, 0.21, -3.15], "r²SCAN+rVV10": [25.55, 5.8, 2.45, -0.91], "optB88-vdW": [22.15, 2.41, -0.95, -4.31], "RPBE": [19.65, -0.09, -3.44, -6.81]}, "agreement": "The functionals disagree on the sign at 300 °C, where they differ by up to 5.89 eV, or 334% of its mean size.", "by_other_methods": {"about": "Enthalpy at 298 K, partly from measurement. The gases and the solid's free atoms are in each method, in Gaussians, with rev-vdW-DF2's vibrations. The atoms condense by their elements' measured enthalpies of sublimation (CRC Handbook, 2000), and a compound forms from its elements in rev-vdW-DF2. It has no spin–orbit coupling, whose lowering of a heavy atom would put deposition further downhill. No rate or simulation uses it. Against the tabulated enthalpies of 12 reductions of gaseous halides and oxides by H₂, the mean absolute error was 0.46 eV (20% of the mean size) in ωB97M-V, 0.55 (23%) in ωB97M(2) and 0.35 (15%) in CCSD(T). So ωB97M-V missed our pass mark (0.5 eV and 15%). On the 26 reactions by which the slabs' methods were checked, the mean absolute error was 0.72 eV (21% of the mean size) in ωB97M-V, 0.85 (25%) in ωB97M(2) and 0.32 (9.4%) in CCSD(T). On the 3 that burn ligands, the mean absolute error was 1.68 eV (2.7% of the mean size) in ωB97M-V, 1.68 (2.7%) in ωB97M(2) and 0.32 (2.1%) in CCSD(T) (on the 1 that gave a value). No scored case had Rh or Ir.", "enthalpy_at_25_°C_eV": {"CCSD(T)": 13.79, "ωB97M-V": 14.81, "ωB97M(2)": 14.88}}}, "doses": [{"dose": "Ru(acac)2(CO)2", "sum": "Ru(acac)2(CO)2(g) + 2 O* → Ru(s) + 8 CO(g) + 7 H2(g) + 4 C*", "steps": [{"step": "Ru(acac)2(CO)2(g) → Ru(acac)2(CO)2*", "rev-vdW-DF2": [-2.88, 0.0, 3.6, 3.6, 3.6], "r²SCAN+rVV10": [-3.7, 0.0, 3.6, 3.6, 3.6], "optB88-vdW": [-2.76, 0.0, 3.6, 3.6, 3.6], "RPBE": [0.52, 0.52, -9.6, -8.7, -8.1]}, {"step": "Ru(acac)2(CO)2* → Ru(CH3C(O)CHC(CH2)O)(acac)(CO)2* + H*", "rev-vdW-DF2": [-1.63, 0.04, 13.0, 13.1, 13.1], "r²SCAN+rVV10": [-1.8, 0.05, 13.0, 13.1, 13.1], "optB88-vdW": [-1.52, 0.07, 13.0, 13.0, 13.0], "RPBE": [-0.78, 0.06, 13.0, 13.0, 13.1], "bonds_at_the_saddle": "C–H 1.41 Å", "log10_prefactor": 13.4}, {"step": "Ru(CH3C(O)CHC(CH2)O)(acac)(CO)2* → Ru(acac)(CO)2* + CH3C(O)CHC(CH2)O*", "note": "Its lowest proposed path had no saddle. Any further barrier is the height of a pose on that path over the lowest one.", "rev-vdW-DF2": [-0.63, 0.51, 7.4, 8.4, 9.0], "r²SCAN+rVV10": [-0.58, 0.58, 6.7, 7.7, 8.5], "optB88-vdW": [-0.45, 0.52, 7.3, 8.3, 8.9], "RPBE": [-0.52, 0.57, 6.7, 7.8, 8.5], "log10_prefactor": 12.8}, {"step": "Ru(acac)(CO)2* → Ru(acac)(CO)* + CO*", "rev-vdW-DF2": [0.14, 0.37, 10.6, 11.3, 11.9], "r²SCAN+rVV10": [0.18, 0.37, 10.5, 11.3, 11.8], "optB88-vdW": [-0.04, 0.27, 11.5, 12.1, 12.5], "RPBE": [-0.89, 0.07, 13.0, 13.1, 13.1], "bonds_at_the_saddle": "Ru–C 2.89 Å", "log10_prefactor": 14.5}, {"step": "Ru(acac)(CO)* → Ru(acac)* + CO*", "rev-vdW-DF2": [0.16, 0.18, 10.5, 10.7, 10.9], "r²SCAN+rVV10": [0.18, 0.18, 11.6, 11.6, 11.6], "optB88-vdW": [0.14, 0.27, 9.5, 9.9, 10.2], "RPBE": [0.0, 0.83, 3.6, 5.0, 6.0], "bonds_at_the_saddle": "Ru–C 2.34 Å", "log10_prefactor": 12.3}, {"step": "Ru(acac)* → Ru(CH3C(O)CHC(CH2)O)* + H*", "rev-vdW-DF2": [-0.72, 0.23, 10.7, 10.9, 11.0], "r²SCAN+rVV10": [-0.91, 0.08, 12.4, 12.2, 12.1], "optB88-vdW": [-0.56, 0.43, 8.6, 9.2, 9.5], "RPBE": [0.11, 1.06, 1.9, 3.6, 4.8], "bonds_at_the_saddle": "C–H 1.39 Å", "log10_prefactor": 12.9}, {"step": "Ru(CH3C(O)CHC(CH2)O)* → Ru* + CH3C(O)CHC(CH2)O*", "rev-vdW-DF2": [-0.05, 0.51, 7.1, 8.0, 8.7], "r²SCAN+rVV10": [-0.1, 0.51, 7.1, 8.0, 8.7], "optB88-vdW": [0.04, 0.51, 7.1, 8.0, 8.7], "RPBE": [0.18, 0.55, 6.7, 7.7, 8.4], "bonds_at_the_saddle": "Ru–O 2.33 Å", "log10_prefactor": 12.5}, {"step": "CH3C(O)CHC(CH2)O* → CH2C(O)CHC(CH2)O* + H*", "times": "2", "rev-vdW-DF2": [-0.6, 0.17, 11.9, 12.1, 12.2], "r²SCAN+rVV10": [-0.65, 0.18, 11.8, 12.0, 12.1], "optB88-vdW": [-0.53, 0.25, 11.0, 11.3, 11.5], "RPBE": [-0.47, 0.27, 10.9, 11.2, 11.4], "bonds_at_the_saddle": "C–H 1.44 Å", "log10_prefactor": 13.5}, {"step": "CH2C(O)CHC(CH2)O* → CH2C(O)CHC(CH)O* + H*", "times": "2", "rev-vdW-DF2": [0.43, 0.96, 4.6, 6.2, 7.2], "r²SCAN+rVV10": [0.42, 0.98, 4.4, 6.0, 7.1], "optB88-vdW": [0.56, 1.09, 3.3, 5.0, 6.3], "RPBE": [0.59, 1.13, 2.9, 4.7, 6.0], "bonds_at_the_saddle": "C–H 1.65 Å", "log10_prefactor": 14.6}, {"step": "CH2C(O)CHC(CH)O* → CH2C(O)CHC(C)O* + H*", "times": "2", "rev-vdW-DF2": [-0.2, 0.45, 9.4, 10.1, 10.6], "r²SCAN+rVV10": [-0.29, 0.41, 9.9, 10.5, 10.9], "optB88-vdW": [-0.16, 0.5, 8.9, 9.7, 10.2], "RPBE": [-0.2, 0.45, 9.4, 10.1, 10.5], "bonds_at_the_saddle": "C–H 1.62 Å", "log10_prefactor": 14.0}, {"step": "CH2C(O)CHC(C)O* → CH2C(CH)O* + CCO*", "times": "2", "rev-vdW-DF2": [0.13, 0.92, 5.1, 6.7, 7.9], "r²SCAN+rVV10": [0.21, 1.06, 3.6, 5.5, 6.9], "optB88-vdW": [0.12, 0.91, 5.2, 6.8, 8.0], "RPBE": [-0.25, 0.66, 7.9, 9.1, 9.9], "bonds_at_the_saddle": "C–C 1.93 Å", "log10_prefactor": 14.9}, {"step": "CH2C(CH)O* → CH2C(C)O* + H*", "times": "2", "rev-vdW-DF2": [-0.27, 0.37, 10.2, 10.7, 11.1], "r²SCAN+rVV10": [-0.33, 0.36, 10.3, 10.8, 11.2], "optB88-vdW": [-0.23, 0.41, 9.7, 10.3, 10.8], "RPBE": [-0.22, 0.41, 9.7, 10.3, 10.8], "bonds_at_the_saddle": "C–H 1.61 Å", "log10_prefactor": 14.0}, {"step": "CH2C(C)O* → CCO* + CH2*", "times": "2", "rev-vdW-DF2": [-0.27, 0.54, 8.8, 9.7, 10.3], "r²SCAN+rVV10": [-0.24, 0.63, 7.9, 9.0, 9.7], "optB88-vdW": [-0.24, 0.61, 8.1, 9.1, 9.8], "RPBE": [-0.49, 0.41, 10.3, 10.9, 11.3], "bonds_at_the_saddle": "C–C 1.91 Å", "log10_prefactor": 14.5}, {"step": "CH2* → CH* + H*", "times": "2", "rev-vdW-DF2": [-0.59, 0.07, 12.9, 12.9, 13.0], "r²SCAN+rVV10": [-0.65, 0.06, 13.0, 13.0, 13.0], "optB88-vdW": [-0.57, 0.08, 12.7, 12.8, 12.8], "RPBE": [-0.55, 0.07, 12.8, 12.9, 12.9], "bonds_at_the_saddle": "C–H 1.50 Å", "log10_prefactor": 13.5}, {"step": "Ru* → Ru(s)", "reaction_energy_eV": {"rev-vdW-DF2": -1.34, "r²SCAN+rVV10": -1.37, "optB88-vdW": -1.26, "RPBE": -1.24}}, {"step": "CCO* → CO* + C*", "times": "6", "rev-vdW-DF2": [-0.63, 0.38, 9.0, 9.6, 10.0], "r²SCAN+rVV10": [-0.81, 0.31, 9.7, 10.2, 10.6], "optB88-vdW": [-0.62, 0.43, 8.4, 9.2, 9.7], "RPBE": [-0.59, 0.44, 8.4, 9.1, 9.6], "bonds_at_the_saddle": "C–C 1.76 Å", "log10_prefactor": 13.0}, {"step": "CO* → CO(g)", "times": "8", "rev-vdW-DF2": [2.03, 2.03, -5.3, -1.7, 0.8], "r²SCAN+rVV10": [2.22, 2.22, -7.3, -3.4, -0.6], "optB88-vdW": [1.99, 1.99, -4.8, -1.3, 1.1], "RPBE": [1.65, 1.65, -1.2, 1.7, 3.7], "log10_prefactor": 16.2}, {"step": "CH* + C* → CHC*", "times": "2", "rev-vdW-DF2": [0.3, 1.35, -1.4, 1.1, 2.9], "r²SCAN+rVV10": [0.41, 1.48, -2.8, 0.0, 1.9], "optB88-vdW": [0.32, 1.36, -1.5, 1.1, 2.8], "RPBE": [0.26, 1.31, -0.9, 1.5, 3.2], "bonds_at_the_saddle": "C–C 2.12 Å", "log10_prefactor": 13.0}, {"step": "CHC* → C2* + H*", "times": "2", "rev-vdW-DF2": [0.48, 1.31, 0.7, 2.9, 4.5], "r²SCAN+rVV10": [0.42, 1.31, 0.7, 2.9, 4.5], "optB88-vdW": [0.52, 1.35, 0.3, 2.6, 4.2], "RPBE": [0.55, 1.37, 0.0, 2.4, 4.0], "bonds_at_the_saddle": "C–H 1.60 Å", "log10_prefactor": 14.4}, {"step": "C2* + O* → CCO*", "times": "2", "rev-vdW-DF2": [0.15, 2.1, -9.1, -5.2, -2.5], "r²SCAN+rVV10": [0.38, 2.34, -11.6, -7.3, -4.2], "optB88-vdW": [0.06, 2.11, -9.2, -5.3, -2.5], "RPBE": [-0.3, 2.02, -8.3, -4.5, -1.9], "bonds_at_the_saddle": "C–O 1.78 Å", "log10_prefactor": 13.3}, {"step": "2 H* → H2*, with no saddle by assumption", "times": "7", "note": "Many starts of H2* fell apart as they relaxed on the learned potential PET-MAD, so the simulation lets it split and rejoin with no saddle, beside any path that has one. DFT didn't test that.", "reaction_energy_eV": {"rev-vdW-DF2": 0.71, "r²SCAN+rVV10": 0.77, "optB88-vdW": 0.67, "RPBE": 0.66}}, {"step": "H2* → H2(g)", "times": "7", "rev-vdW-DF2": [0.52, 0.52, 9.1, 9.9, 10.5], "r²SCAN+rVV10": [0.69, 0.69, 7.3, 8.5, 9.3], "optB88-vdW": [0.44, 0.44, 9.9, 10.6, 11.1], "RPBE": [0.28, 0.28, 11.6, 12.0, 12.3], "log10_prefactor": 14.5}]}, {"dose": "HCOOH", "sum": "6 HCOOH(g) + 4 C* → 10 CO(g) + 6 H2(g) + 2 O*", "steps": [{"step": "HCOOH(g) → HCOOH*", "times": "6", "rev-vdW-DF2": [-0.84, 0.0, 5.1, 5.0, 5.0], "r²SCAN+rVV10": [-1.02, 0.0, 5.1, 5.0, 5.0], "optB88-vdW": [-0.86, 0.0, 5.1, 5.0, 5.0], "RPBE": [-0.19, 0.0, 3.1, 2.9, 2.8]}, {"step": "HCOOH* → COOH* + H*", "times": "6", "rev-vdW-DF2": [-0.73, 0.22, 10.9, 11.1, 11.2], "r²SCAN+rVV10": [-0.86, 0.06, 12.6, 12.6, 12.5], "optB88-vdW": [-0.64, 0.34, 9.6, 10.1, 10.4], "RPBE": [-0.55, 0.55, 7.4, 8.3, 8.8], "bonds_at_the_saddle": "C–H 1.35 Å", "log10_prefactor": 13.1}, {"step": "COOH* → CO* + OH*", "times": "6", "rev-vdW-DF2": [-0.81, 0.45, 9.2, 10.0, 10.6], "r²SCAN+rVV10": [-0.89, 0.49, 8.8, 9.7, 10.3], "optB88-vdW": [-0.85, 0.4, 9.7, 10.4, 10.9], "RPBE": [-0.79, 0.43, 9.4, 10.2, 10.7], "bonds_at_the_saddle": "C–O 1.69 Å", "log10_prefactor": 14.0}, {"step": "OH* + C* → COH*", "times": "4", "rev-vdW-DF2": [0.27, 1.41, -2.0, 0.6, 2.5], "r²SCAN+rVV10": [0.45, 1.58, -3.8, -0.8, 1.2], "optB88-vdW": [0.27, 1.4, -1.9, 0.7, 2.5], "RPBE": [0.01, 1.25, -0.2, 2.1, 3.7], "bonds_at_the_saddle": "C–O 2.02 Å", "log10_prefactor": 13.0}, {"step": "COH* → CO* + H*", "times": "4", "rev-vdW-DF2": [-0.74, 1.0, 3.8, 5.4, 6.5], "r²SCAN+rVV10": [-0.82, 1.03, 3.5, 5.1, 6.2], "optB88-vdW": [-0.79, 1.05, 3.3, 4.9, 6.1], "RPBE": [-0.88, 1.12, 2.5, 4.3, 5.5], "bonds_at_the_saddle": "O–H 1.31 Å", "log10_prefactor": 14.2}, {"step": "CO* → CO(g)", "times": "10", "values": "as above"}, {"step": "OH* → H* + O*", "times": "2", "rev-vdW-DF2": [-0.73, 0.91, 4.6, 6.1, 7.1], "r²SCAN+rVV10": [-0.81, 0.96, 4.0, 5.6, 6.7], "optB88-vdW": [-0.7, 0.94, 4.3, 5.8, 6.8], "RPBE": [-0.67, 0.95, 4.2, 5.7, 6.8], "bonds_at_the_saddle": "O–H 1.33 Å", "log10_prefactor": 14.1}, {"step": "2 H* → H2*", "times": "6", "rev-vdW-DF2": [0.71, 0.75, 5.9, 7.5, 8.5], "r²SCAN+rVV10": [0.77, 0.79, 5.4, 7.0, 8.2], "optB88-vdW": [0.67, 0.72, 6.4, 7.9, 8.9], "RPBE": [0.66, 0.7, 6.5, 7.9, 9.0], "bonds_at_the_saddle": "H–H 1.18 Å", "log10_prefactor": 14.1}, {"step": "H2* → H2(g)", "times": "6", "values": "as above"}]}]}, "competing_reactions": {"fastest_steps_of_each_reactant_and_ligand": {"Ru(acac)2(CO)2*": [{"step": "Ru(acac)2(CO)2* → Ru(CH3C(O)CHC(CH2)O)(acac)(CO)2* + H*", "values": "as above"}, {"step": "Ru(acac)2(CO)2* → Ru(acac)2(CO)* + CO*", "rev-vdW-DF2": [-1.41, 0.1, 11.3, 11.6, 11.8], "r²SCAN+rVV10": [-1.51, 0.24, 9.8, 10.4, 10.8], "optB88-vdW": [-1.33, 0.02, 12.2, 12.3, 12.4], "RPBE": [-0.73, 0.04, 12.0, 12.2, 12.3], "bonds_at_the_saddle": "Ru–C 2.38 Å", "log10_prefactor": 12.5}, {"step": "Ru(acac)2(CO)2* → Ru(acac)(CO)2* + acac*", "note": "Its top is the highest of several saddles.", "rev-vdW-DF2": [-1.73, 0.7, 5.7, 7.0, 8.0], "r²SCAN+rVV10": [-1.67, 0.76, 5.0, 6.5, 7.6], "optB88-vdW": [-1.52, 0.62, 6.5, 7.7, 8.6], "RPBE": [-0.88, 0.78, 4.8, 6.3, 7.4], "bonds_at_the_saddle": "Ru–O 2.09 Å", "log10_prefactor": 13.2}, {"step": "Ru(acac)2(CO)2* → Ru(acac)2(CO)2(g)", "rev-vdW-DF2": [2.88, 2.88, -10.0, -4.5, -0.7], "r²SCAN+rVV10": [3.7, 3.7, -18.8, -11.7, -6.8], "optB88-vdW": [2.76, 2.76, -8.8, -3.5, 0.2], "RPBE": [-0.52, 0.0, 13.0, 13.1, 13.1], "log10_prefactor": 20.8}], "HCOOH*": [{"step": "acac* + HCOOH* → Hacac* + HCOO*", "rev-vdW-DF2": [-0.49, 0.04, 13.0, 13.1, 13.0], "r²SCAN+rVV10": [-0.56, 0.0, 13.0, 13.1, 13.1], "optB88-vdW": [-0.51, 0.1, 12.7, 12.6, 12.6], "RPBE": [-0.38, 0.43, 9.2, 9.7, 10.1], "bonds_at_the_saddle": "O–H 1.15 Å, O–H 1.32 Å", "log10_prefactor": 13.4}, {"step": "HCOOH* → HCOO* + H*", "rev-vdW-DF2": [-1.07, 0.31, 11.7, 12.0, 12.2], "r²SCAN+rVV10": [-1.23, 0.32, 11.6, 11.9, 12.1], "optB88-vdW": [-1.06, 0.33, 11.6, 11.9, 12.1], "RPBE": [-0.86, 0.39, 10.9, 11.4, 11.7], "bonds_at_the_saddle": "O–H 1.45 Å", "log10_prefactor": 14.7}, {"step": "HCOOH* → COOH* + H*", "values": "as above"}, {"step": "HCOOH* → HCOOH(g)", "rev-vdW-DF2": [0.84, 0.84, 8.0, 9.4, 10.4], "r²SCAN+rVV10": [1.02, 1.02, 6.1, 7.8, 9.0], "optB88-vdW": [0.86, 0.86, 7.7, 9.2, 10.2], "RPBE": [0.19, 0.19, 13.0, 13.1, 13.1], "log10_prefactor": 16.8}], "acac*": [{"step": "acac* + HCOOH* → Hacac* + HCOO*", "values": "as above"}, {"step": "acac* → CH3C(O)CHC(CH2)O* + H*", "rev-vdW-DF2": [-0.54, 0.24, 12.0, 12.2, 12.4], "r²SCAN+rVV10": [-0.72, 0.12, 13.0, 13.1, 13.1], "optB88-vdW": [-0.45, 0.34, 11.0, 11.4, 11.7], "RPBE": [-0.41, 0.34, 11.0, 11.4, 11.7], "bonds_at_the_saddle": "C–H 1.43 Å", "log10_prefactor": 14.4}], "CO*": [{"step": "CO* → CO(g)", "values": "as above"}, {"step": "CO* → C* + O*", "rev-vdW-DF2": [-0.25, 2.03, -8.7, -5.1, -2.5], "r²SCAN+rVV10": [-0.44, 2.07, -9.1, -5.4, -2.8], "optB88-vdW": [-0.18, 2.13, -9.8, -5.9, -3.2], "RPBE": [0.21, 2.42, -12.9, -8.5, -5.4], "bonds_at_the_saddle": "C–O 1.77 Å", "log10_prefactor": 12.8}]}, "the_precursor_alone": {"about": "One dose and purge of the precursor on the clean face at 400 °C, in rev-vdW-DF2's simulation.", "gases_given_off_less_taken_up_per_nm2": {"H2(g)": 13, "CO(g)": 11, "Ru(acac)2(CO)2(g)": -1.9}, "left_on_each_nm2": {"C2*": 5.2, "C*": 0.55, "CHC*": 0.12, "CH*": 0.067}, "one_of_its_routes": "Ru(acac)2(CO)2(g) → Ru(s) + 6 CO(g) + 7 H2(g) + 3 C2*", "steps": [{"step": "Ru(acac)2(CO)2(g) → Ru(acac)2(CO)2*", "values": "as above"}, {"step": "Ru(acac)2(CO)2* → Ru(CH3C(O)CHC(CH2)O)(acac)(CO)2* + H*", "values": "as above"}, {"step": "Ru(CH3C(O)CHC(CH2)O)(acac)(CO)2* → Ru(acac)(CO)2* + CH3C(O)CHC(CH2)O*", "values": "as above"}, {"step": "Ru(acac)(CO)2* → Ru(acac)(CO)* + CO*", "values": "as above"}, {"step": "Ru(acac)(CO)* → Ru(acac)* + CO*", "values": "as above"}, {"step": "Ru(acac)* → Ru(CH3C(O)CHC(CH2)O)* + H*", "values": "as above"}, {"step": "Ru(CH3C(O)CHC(CH2)O)* → Ru* + CH3C(O)CHC(CH2)O*", "values": "as above"}, {"step": "CH3C(O)CHC(CH2)O* → CH2C(O)CHC(CH2)O* + H*", "times": "2", "values": "as above"}, {"step": "CH2C(O)CHC(CH2)O* → CH2C(O)CHC(CH)O* + H*", "times": "2", "values": "as above"}, {"step": "CH2C(O)CHC(CH)O* → CH2C(O)CHC(C)O* + H*", "times": "2", "values": "as above"}, {"step": "CH2C(O)CHC(C)O* → CH2C(CH)O* + CCO*", "times": "2", "values": "as above"}, {"step": "CH2C(CH)O* → CH2C(C)O* + H*", "times": "2", "values": "as above"}, {"step": "CH2C(C)O* → CCO* + CH2*", "times": "2", "values": "as above"}, {"step": "CCO* → CO* + C*", "times": "4", "values": "as above"}, {"step": "CO* → CO(g)", "times": "6", "values": "as above"}, {"step": "CH2* → CH* + H*", "times": "2", "values": "as above"}, {"step": "Ru* → Ru(s)", "values": "as above"}, {"step": "CH* + C* → CHC*", "times": "3", "values": "as above"}, {"step": "CHC* → C2* + H*", "times": "3", "values": "as above"}, {"step": "C* + H* → CH*", "rev-vdW-DF2": [-0.05, 0.79, 4.9, 6.4, 7.5], "r²SCAN+rVV10": [0.04, 0.86, 4.2, 5.8, 7.0], "optB88-vdW": [-0.11, 0.79, 5.0, 6.4, 7.5], "RPBE": [-0.12, 0.78, 5.1, 6.6, 7.6], "bonds_at_the_saddle": "C–H 1.62 Å", "log10_prefactor": 13.4}, {"step": "2 H* → H2*, with no saddle by assumption", "times": "7", "values": "as above"}, {"step": "H2* → H2(g)", "times": "7", "values": "as above"}]}, "by_thermodynamics": {"about": "Each reactant's most favourable overall reaction by itself or with the film, whatever its rate, among the calculated solids and this network's gases, by rev-vdW-DF2's free energy at 300 °C.", "Ru(acac)2(CO)2": {"reaction": "Ru(acac)2(CO)2(g) → Ru(s) + 11/2 C(s) + 3 CO2(g) + 7/2 CH4(g)", "electronic energy, and free energy at 200, 300 and 400 °C with each gas at 1 bar, in eV": {"rev-vdW-DF2": [-3.04, -6.67, -7.35, -8.02], "r²SCAN+rVV10": [-2.85, -6.47, -7.16, -7.82], "optB88-vdW": [-2.87, -6.49, -7.18, -7.85], "RPBE": [-3.36, -6.99, -7.67, -8.34]}, "agreement": "The functionals agree on the sign at 300 °C, where they differ by up to 0.51 eV, or 7% of its mean size."}, "HCOOH": {"reaction": "HCOOH(g) → 3/4 CO2(g) + 1/4 CH4(g) + 1/2 H2O(g)", "electronic energy, and free energy at 200, 300 and 400 °C with each gas at 1 bar, in eV": {"rev-vdW-DF2": [-0.48, -0.78, -0.84, -0.9], "r²SCAN+rVV10": [-0.51, -0.81, -0.87, -0.93], "optB88-vdW": [-0.5, -0.8, -0.86, -0.92], "RPBE": [-0.62, -0.92, -0.98, -1.04]}, "agreement": "The functionals agree on the sign at 300 °C, where they differ by up to 0.14 eV, or 16% of its mean size."}}, "decomposition_in_the_gas": {"method": "Single points in Gaussian bases in our DFT code, on PBE0-D3(BJ) structures, for the single steps that a search with the learned potential OrbMol-v2 found likeliest. Saddles have transition-state theory's rates, and bonds that break without one a ceiling, from rejoining at every collision. The rates are for 10 Pa of the vapour in 100 Pa of N2, and are forward ones alone, so less is lost where the products rejoin. Surfaces, chains and routes of several steps aren't counted, and can be far faster. Against 5 measured rates of silanes' and aluminium alkyls' eliminations at high pressure, the rates were off by a mean factor of 18.1 in ωB97M-V, 19.8 in PBE0-D3(BJ) and 86.0 in r²SCAN-D4. As free-energy barriers, in ωB97M-V, 8 differences between them of over 0.2 eV (0.68 on average) were 29% off, and 100% had the right sign. So ωB97M-V missed our pass mark (tenfold, with differences under 50% off and 85% right in sign). No transition metal's rate was checked, nor the slowing at low pressure. These rates aren't in the simulation.", "Ru(acac)2(CO)2": {"fastest_at_400_°C": "Ru(acac)2(CO)2 → Ru(acac)2(CO) + CO", "log10 of a ceiling on the calculated channels' forward rate per second at 200, 300 and 400 °C": {"ωB97M-V": [0.8, 3.8, 5.8], "PBE0-D3(BJ)": [-1.2, 2.2, 4.5], "r²SCAN-D4": [-3.8, 0.0, 2.6], "ωB97M(2)": [-1.1, 2.2, 4.6], "CCSD(T)": [-0.4, 2.8, 5.1]}}, "HCOOH": {"fastest_at_400_°C": "HCOOH → H2O + CO", "log10 of the calculated channels' forward rate per second at 200, 300 and 400 °C": {"ωB97M-V": [-18.4, -13.1, -9.4], "PBE0-D3(BJ)": [-18.0, -12.8, -9.1], "r²SCAN-D4": [-16.7, -11.7, -8.2], "ωB97M(2)": [-18.3, -13.0, -9.3], "CCSD(T)": [-18.4, -13.1, -9.3]}}}}, "simulated_growth": {"about": "Simulated every 25 °C. Growth is the metal's atoms a nm² in the last cycle, and counts from 0.15. It's unlimited, as in chemical vapour deposition, if it's over 30 or if a dose of the precursor by itself still deposits over a quarter as much after 200 to 1,900 s of it, on the shared steps, which lack any traps or routes that this cycle's add. That deposit may then still be changing, by tenfold or more. What one reactant deposits otherwise is named at about that share, and etching is a net loss of the metal. Such rates assume an endless supply of gas. Self-limited growth needn't be saturated, since the cycle may clear the residues that stop a reactant by itself. A window is where growth is self-limited, the metal's share of the deposit is within 9 at.% of the film's, the precursor doesn't go on depositing with its residues, and no foreign solid is named. One is named only if it's favoured at the end of every dose (in unlimited growth, of the precursor's), among the elements and the incomplete set of compounds, nearly all binary, that were calculated. The face also has to hold over one atom a nm² of each of its foreign elements, even if only in whole ligands, so a solid may be favoured within a window too. Of several, the one that gains most for each of its atoms is named, though another may be more stable. All four functionals put every checked deposition from a halide, a carbonyl or RuO4 too far uphill, by about half of its enthalpy's mean size, so a lack of growth, or etching, may be false even where they agree.", "doubt": "The precursor's carbon has no sink in the model's main runs, so any that stays shuts the face, and limits the growth by assumption. A lack of deposition by the precursor alone, or a window's upper end, is therefore no sign that it's stable. In the other limit, if its carbon can also become graphite with no barrier, which may be too easy, the precursor alone first goes on depositing at 175 °C in rev-vdW-DF2. Only bare C atoms and chains become graphite, so any other fragments can jam the face, and delay that by over 100 K. Whether rev-vdW-DF2 has a window rests on which adsorbates are assumed to crowd each other.", "rev-vdW-DF2": {"outcomes": {"50 to 225 °C": "no growth of Ru, with solid C favoured", "250 to 350 °C": "self-limited growth, with solid C favoured", "375 to 650 °C": "self-limited growth"}, "°C": [100, 150, 200, 250, 300, 350, 400], "Ru in a cycle": [0, 0, 0.02, 0.18, 1.0, 2.0, 2.2], "Ru from the precursor alone, with no sink for its carbon": [0, 0, 0, 0, 0, 0, 0], "Ru from the precursor alone, if its residues can form solids, and its carbon graphite, with no barrier": [0, 0.061, 2.5, 49, 460, 2900, 14000], "C left in broken ligands by its first dose": [12, 14, 18, 14, 12, 12, 11], "at_225_°C_where_the_cycles_give_no_growth": {"left_on_each_nm2": {"O*": 8.2, "CH*": 5.1, "CHC*": 2.4, "CCO*": 1.6}, "most_limiting_step": "CO* → CO(g), in the dose and purge of HCOOH. Its barrier on the bare face is 2.03 eV. Made ten times faster both ways, it raises the growth a few cycles later from 0.083 to 0.19, the most of 27 tried that pile up no residue. Over the last 20 of 200 more cycles the mean growth is 0.19 with that haste, and 0.083 without."}}, "r²SCAN+rVV10": {"outcomes": {"50 to 250 °C": "no growth of Ru, with solid C favoured", "275 to 375 °C": "self-limited growth, with solid C favoured", "400 to 650 °C": "self-limited growth"}, "°C": [100, 150, 200, 250, 300, 350, 400], "Ru in a cycle": [0, 0, 0, 0.083, 0.48, 1.8, 2.0], "Ru from the precursor alone, with no sink for its carbon": [0, 0, 0, 0, 0, 0, 0], "Ru from the precursor alone, if its residues can form solids, and its carbon graphite, with no barrier": [0, 0.011, 0.47, 11, 160, 1400, 8300], "C left in broken ligands by its first dose": [13, 12, 16, 16, 12, 12, 12], "at_250_°C_where_the_cycles_give_no_growth": {"left_on_each_nm2": {"O*": 11, "CH*": 4.9, "CHC*": 2.5, "CCO*": 1.5}, "most_limiting_step": "C2* + O* → CCO*, in the dose and purge of Ru(acac)2(CO)2. Its barrier on the bare face is 2.34 eV. Made ten times faster both ways, it raises the growth a few cycles later from 0.083 to 0.2, the most of 29 tried that pile up no residue. Over the last 20 of 200 more cycles the mean growth is 0.2 with that haste, and 0.083 without."}}, "optB88-vdW": {"outcomes": {"50 to 225 °C": "no growth of Ru, with solid C favoured", "250 to 325 °C": "self-limited growth, with solid C favoured", "350 to 650 °C": "self-limited growth"}, "°C": [100, 150, 200, 250, 300, 350, 400], "Ru in a cycle": [0, 0, 0.028, 0.26, 1.3, 1.9, 2.1], "Ru from the precursor alone, with no sink for its carbon": [0, 0, 0, 0, 0, 0, 0], "Ru from the precursor alone, if its residues can form solids, and its carbon graphite, with no barrier": [0, 0.21, 8.0, 130, 960, 4900, 22000], "C left in broken ligands by its first dose": [12, 15, 17, 12, 12, 11, 11], "at_225_°C_where_the_cycles_give_no_growth": {"left_on_each_nm2": {"O*": 8.2, "CH*": 3.6, "CHC*": 2.5, "CCO*": 1.7}, "most_limiting_step": "CO* → CO(g), in the dose and purge of HCOOH. Its barrier on the bare face is 1.99 eV. Made ten times faster both ways, it raises the growth a few cycles later from 0.11 to 0.28, the most of 35 tried that pile up no residue. Over the last 20 of 200 more cycles the mean growth is 0.28 with that haste, and 0.11 without."}}, "RPBE": {"outcomes": {"50 to 650 °C": "no growth of Ru"}, "°C": [100, 150, 200, 250, 300, 350, 400], "Ru in a cycle": [0, 0, 0, 0, 0, 0, 0], "Ru from the precursor alone, with no sink for its carbon": [0, 0, 0, 0, 0, 0, 0], "Ru from the precursor alone, if its residues can form solids, and its carbon graphite, with no barrier": [0, 0, 0, 0, 0, 0, 0], "C left in broken ligands by its first dose": [0, 0, 0, 0, 0, 0, 0], "at_400_°C_where_the_cycles_give_no_growth": {"left_on_each_nm2": {"O*": 6.8}, "most_limiting_step": "Ru(acac)2(CO)2* → Ru(CH3C(O)CHC(CH2)O)(acac)(CO)2* + H*, in the dose and purge of Ru(acac)2(CO)2. Its barrier on the bare face is 0.06 eV. Made ten times faster both ways, it raises the growth a few cycles later from 1.2e-07 to 2.2e-07, the most of 41 tried that pile up no residue. Over the last 20 of 200 more cycles the mean growth is 2.2e-07 with that haste, and 1.2e-07 without."}}, "rev-vdW-DF2, if every adsorbate crowds every other": {"50 to 200 °C": "no growth of Ru, with solid C favoured", "225 to 650 °C": "no growth of Ru"}}, "one_simulated_cycle": {"about": "Cycle 3 of rev-vdW-DF2's simulation at 400 °C, on each nm². Only the largest amounts are given.", "doses": [{"dose": "Ru(acac)2(CO)2", "gases_given_off_less_taken_up": {"CO(g)": 16, "H2(g)": 15, "Ru(acac)2(CO)2(g)": -2.2}, "left_after_its_purge": {"C2*": 4.1, "C*": 1.6, "O*": 0.47, "CHC*": 0.11, "CH*": 0.059}}, {"dose": "HCOOH", "gases_given_off_less_taken_up": {"HCOOH(g)": -5400000, "H2(g)": 5200000, "CO2(g)": 5200000, "CO(g)": 240000, "H2O(g)": 240000, "C2H4(g)": 0.019}, "left_after_its_purge": {"O*": 3.5}}]}, "simulated_window_up_to_400_°C": {"rev-vdW-DF2": "375 to 400 °C", "r²SCAN+rVV10": "400 °C", "optB88-vdW": "350 to 400 °C", "RPBE": "none", "agreement": "The functionals disagree on whether there is one.", "rev-vdW-DF2, if every adsorbate crowds every other": "none", "what the precursor's own deposition leaves of each window if its carbon can also become graphite with no barrier": {"rev-vdW-DF2": "none", "r²SCAN+rVV10": "none", "optB88-vdW": "none"}, "caveat": "Within rev-vdW-DF2's window, a long dose of the precursor by itself favours solid C. It might go on decomposing on that solid, which the model can't show, so a real window may end far lower.", "solids_within_a_cycle": "At 400 °C rev-vdW-DF2 favours solid C after Ru(acac)2(CO)2, by 0.89 eV an atom. The model keeps such atoms on top, for another dose to remove, so a real film may be less pure, or that solid.", "self-limited growth, without the window's other conditions": {"rev-vdW-DF2": "250 to 400 °C", "r²SCAN+rVV10": "275 to 400 °C", "optB88-vdW": "250 to 400 °C", "RPBE": "none"}}}